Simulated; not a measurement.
{"formula": "Ba8La", "space_group": "I4/mmm", "property": "a calculation that gave no result", "of": {"calculation": "a calculation of field gradients", "settings": {"element": "La", "spin_orbit": false}}, "method": {"name": "a calculation of field gradients, for the crystal as relaxed in r²SCAN", "program": "dft"}, "notes": ["The remaining notes are on the crystal's structure and ground state.", "r²SCAN can give a metal moments that are too large, or that the real one lacks, and can choose the wrong order."], "structure": {"cell": {"a": 13.661, "c": 6.046}, "sites": [["Ba", "8h", 0.3412, 0.3412, 0], ["Ba", "8i", 0.3252, 0, 0], ["La", "2a", 0, 0, 0]], "relaxed_in": "r²SCAN", "starting_structure": "a calculated one from the Alexandria database"}, "ground_state": {"method": "r²SCAN", "program": "dft", "energy_above_hull_meV_per_atom": 54, "magnetic_order": "ferromagnetic"}, "notes_on_the_results": {"notes": ["The electrons settled in another state when they were calculated again.", "The remaining notes are on the crystal's structure and ground state.", "Started from a learned potential's guess instead, DFT relaxes the crystal into another form, with space group Imm2 and 61.86 Å³ per atom, which is 4 meV per atom lower."]}, "run_times": {"this_calculation": ["r²SCAN single point with electric field gradients, 2 runs (9 atoms, 1,029 k-points, spin-polarised): 2.8 to 3.1 min each on 16 vCPUs (AMD EPYC)."]}}